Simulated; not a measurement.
{"formula": "Sc2Mg3Co2", "space_group": "Cmmm", "property": "electric field gradients and quadrupole couplings", "method": {"name": "r²SCAN", "program": "dft", "known_error": "In our tests on 74 crystals, none a known magnet or with a U, 83 quadrupole couplings lay typically 10% from the measured ones, but small ones can be far off, and in four salts with nearly degenerate d orbitals Fe's Mössbauer splittings were mostly 1.6 to 3 times too large."}, "notes": ["The gradients are for atoms at rest. Vzz is the tensor's principal value of largest size. A coupling is the size of eQVzz/h, for the isotope's tabulated quadrupole moment Q (Stone, IAEA, INDC(NDS)-0833, 2021). A site's number counts its element's sites in the structure's order.", "The gradients are those of the magnetic state, whose order, uneven filling of the orbitals or slight distortion can give a site a gradient or an asymmetry that the structure's symmetry forbids. Where it makes a site's atoms differ, the largest is given. An NQR line leaves out the hyperfine field of that order, which would split it.", "The remaining notes are on the crystal's structure and ground state.", "r²SCAN puts the magnetic metals Cr, Fe and Co too low in energy beside many of their compounds, so one that has been made can seem unstable, most of all where that element is among its competing phases.", "r²SCAN can give a metal moments that are too large, or that the real one lacks, and can choose the wrong order."], "caution": "Some of these results are doubtful; see the notes after them.", "structure": {"cell": {"a": 3.662, "b": 21.476, "c": 3.447}, "sites": [["Sc", "4i", 0, 0.179, 0], ["Mg", "2a", 0, 0, 0], ["Mg", "4j", 0, 0.415, 0.5], ["Co", "4j", 0, 0.2841, 0.5]], "relaxed_in": "r²SCAN", "starting_structure": "a guess, made by putting other elements into a structure that a learned potential had relaxed, and scaling its cell"}, "values": {"sites": {"Sc": {"Vzz_1e21_V_per_m2": 2.54, "asymmetry": 0.47, "Vzz_axis": "along b", "isotope": "45Sc", "quadrupole_coupling_size_MHz": 13.5, "highest_NQR_line_MHz": 2.83}, "Mg1": {"Vzz_1e21_V_per_m2": -0.46, "asymmetry": 0.04, "isotope": "25Mg", "quadrupole_coupling_size_MHz": 2.21, "highest_NQR_line_MHz": 0.663}, "Mg2": {"Vzz_1e21_V_per_m2": -1.09, "asymmetry": 0.1, "isotope": "25Mg", "quadrupole_coupling_size_MHz": 5.27, "highest_NQR_line_MHz": 1.58}, "Co": {"Vzz_1e21_V_per_m2": -3.59, "asymmetry": 0.41, "isotope": "59Co", "quadrupole_coupling_size_MHz": 36.5, "highest_NQR_line_MHz": 7.69}}}, "ground_state": {"method": "r²SCAN", "program": "dft", "energy_above_hull_meV_per_atom": 52, "magnetic_order": "antiferromagnetic", "kind_of_order_is_decided_in_this_method": false}, "notes_on_the_results": {"notes": ["At Mg1, Mg2 and Co, a coarser mesh of k-points may change the gradient by up to a quarter, or by 0.04 × 10²¹ V/m² where it is small.", "The remaining notes are on the crystal's structure and ground state.", "The magnetic order is undecided, since the lowest states are too close to rank with confidence."]}, "run_times": {"this_property": ["r²SCAN single point with electric field gradients, 2 runs (14 atoms, spin-polarised): 46 s (336 k-points) and 93 s (676 k-points) on 16 vCPUs (AMD EPYC)."]}}